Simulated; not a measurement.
{"formula": "HfVFe4", "space_group": "F-43m", "property": "plasma frequency and Fermi velocity", "method": {"name": "r²SCAN", "program": "The DFT code and BoltzTraP2 26.3.1", "known_error": "In our tests on 28 metals, its plasma frequencies missed the measured ones by 13% in the median and were mostly too high, most of all in the magnets Fe and FeSn, at 1.7 and 2.6 times the measured."}, "notes": ["BoltzTraP2 interpolated the bands from 220 irreducible k-points. The sums over the Fermi surface are at 300 K, without spin–orbit coupling. The plasma frequency is Drude's, unscreened. All electrons are taken to have one mean free path λ, which isn't calculated. Correlations that make electrons heavier are left out.", "These are the figures of the magnetic order that is given, and can change much with that order.", "The remaining notes are on the crystal's structure and ground state.", "r²SCAN puts the magnetic metals Cr, Fe and Co too low in energy beside many of their compounds, so one that has been made can seem unstable, most of all where that element is among its competing phases.", "r²SCAN can give a metal moments that are too large, or that the real one lacks, and can choose the wrong order."], "structure": {"cell": {"a": 6.891}, "sites": [["Hf", "4a", 0, 0, 0], ["V", "4c", 0.25, 0.25, 0.25], ["Fe", "16e", 0.6245, 0.6245, 0.6245]], "relaxed_in": "r²SCAN", "starting_structure": "a calculated one from the Alexandria database"}, "values": {"plasma_frequency_eV": 3.73, "rms_fermi_velocity_1e5_m_per_s": 3.0, "resistivity_times_mean_free_path_1e-16_ohm_m2": 12.1, "spin_polarisation_of_current_percent": 39}, "ground_state": {"method": "r²SCAN", "program": "dft", "energy_above_hull_meV_per_atom": 83, "magnetic_order": "ferrimagnetic"}, "notes_on_the_results": {"notes": ["The mean plasma frequency is 3.11 eV for the majority spin and 2.06 eV for the minority spin, which add in squares. In these sums the two spins have 0.25 and 0.56 states per eV and atom, with root-mean-square velocities of 4.46 and 2.00 × 10⁵ m/s. With one relaxation time, the current's spin polarisation is 39%, in favour of the majority spin."]}, "run_times": {"this_property": ["r²SCAN single point with band energies, 2 runs (6 atoms, 10×10×10 k-mesh, spin-polarised): 19 s (bands at 45 k-points) and 24 s (bands at 104 k-points) on 4 vCPUs (AMD EPYC).", "r²SCAN single point with band energies, 3 runs (6 atoms, 10×10×10 k-mesh, spin-polarised): from 13 s (bands at 220 k-points) to 27 s (bands at 320 k-points) on 16 vCPUs (AMD EPYC), summing to 60 s.", "BoltzTraP2, band interpolation and Boltzmann transport, 3 runs (6 atoms, 11 bands): from 10 s (220 irreducible k-points) to 12 s (45 irreducible k-points) on 4 vCPUs (AMD EPYC), summing to 33 s.", "Together these used 21 vCPU-minutes."]}}